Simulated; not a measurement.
{"formula": "SnTe", "space_group": "Cmcm", "property": "relaxed structure and formation energy", "method": {"name": "r²SCAN+rVV10", "program": "our DFT code", "known_error": "On layered crystals in our tests, it missed measured formation enthalpies by 0.08 eV per atom and volumes by 1.9% on average. Its competing phases and elements may have used any of our builds. Put on one zero, their energies agreed within 0.13 meV per atom in nine of ten, but about one magnetic run in fifty ended in another state."}, "notes": ["A learned potential took the relaxation's first steps, and DFT finished it. No distortion of lower symmetry was looked for, except any that an order of spins or orbitals brings, so the crystal may be unstable against one.", "The values with spin–orbit coupling rest on a further run, with no atom moved. All the others leave it out. In our tests on six compounds, our DFT code and VASP differed by 0.01 eV per atom on average in the coupling's effect on the formation energy.", "The hull is built from a list of measured and predicted phases of these elements, in the same method. Most of those were relaxed by a learned potential and then loosely by DFT, which in a few left the potential's cell as it was.", "The formation energy is relative to grey Sn and trigonal Te."], "caution": "Some of these results are doubtful; see the notes after them.", "structure": {"cell": {"a": 4.505, "b": 12.434, "c": 4.523}, "sites": [["Sn", "4c", 0, 0.1296, 0.25], ["Te", "4c", 0, 0.3634, 0.25]], "relaxed_in": "r²SCAN+rVV10", "before_relaxation": {"source": "a calculated one from the Alexandria database", "space_group": "Cmcm", "cell": {"a": 4.529, "b": 12.615, "c": 4.587}, "sites": [["Sn", "4c", 0, 0.1331, 0.25], ["Te", "4c", 0, 0.3663, 0.25]]}}, "values": {"formation_energy_eV_per_atom": -0.257, "energy_above_hull_meV_per_atom": 26, "cohesive_energy_eV_per_atom": 3.24, "band_gap_eV": 0.0, "states_at_fermi_level_per_eV_per_atom": 0.009, "unenhanced_sommerfeld_coefficient_mJ_per_K2_per_mol_of_atoms": 0.02, "density_g_per_cm3": 6.46, "volume_Å3_per_atom": 31.67, "magnetic_order": "none", "formation_energy_with_spin_orbit_eV_per_atom": -0.244, "band_gap_with_spin_orbit_eV": 0.0, "states_at_fermi_level_with_spin_orbit_per_eV_per_atom": 0.012, "dimensions_of_bonding": 2, "is_polar": false, "nearest_neighbours_Å": {"Sn–Te": 2.91}, "neighbours": {"Sn": "5 Te (1 at 2.91 and 4 at 3.19 Å) [SnTe₅ square pyramid]", "Te": "5 Sn (1 at 2.91 and 4 at 3.19 Å)"}, "shortest_distances_of_other_pairs_Å": {"Sn–Sn": 3.94}, "lowest_mixture_of_other_formulas": [{"formula": "Sn7Te8", "space_group": "R3m", "share_of_atoms": 0.938, "formation_energy_eV_per_atom": -0.26, "structure_is_from": "our own calculations"}, {"formula": "Sn", "share_of_atoms": 0.062}], "energy_above_that_mixture_meV_per_atom": -13}, "measured": ["Measured on SnTe (rock salt): band gap 0.18 eV (300 K, direct).", "Measured on SnTe (Fm-3m): band gap 0.2 eV.", "Measured on SnTe (phase not stated): band gap 0.3 eV (4.2 K, direct, band order inverted at L).", "Measured on SnTe (Fm-3m): cohesive energy 568 kJ/mol (heats of formation).", "Measured on SnTe (cubic, Fm-3m): density 6.45 g/cm³.", "Measured on SnTe (Fm-3m): density 6.478 g/cm³.", "Measured on SnTe (Fm-3m): formation enthalpy -0.315 eV/atom (298 K).", "Measured on SnTe (Fm-3m): formation enthalpy -60.7 kJ/mol (298 K).", "Measured on SnTe (Fm-3m): formation enthalpy -0.314 eV/atom (298 K).", "Measured on SnTe (Fm-3m): volume 31.55 Å³/atom (diffraction).", "Measured on SnTe (Fm-3m): volume 31.11 Å³/atom (diffraction).", "Measured on SnTe (Fm-3m): volume 31.45 Å³/atom (diffraction)."], "notes_on_the_results": {"notes": ["The states at the Fermi level are averaged over about 0.1 eV. The mesh of k-points doesn't resolve so few, so they and the Sommerfeld coefficient are only rough.", "Through its 5 Te, Sn shares edges with 8 Sn, and corners with 4 Sn (Sn–Te–Sn 177°).", "The strongest bonds, judged by their lengths, form layers, and the shortest contact between those is Sn–Sn at 3.94 Å.", "The crystal lies 26 meV per atom above another structure of this formula, a measured one (COD 4031692) in space group Fm-3m. That structure has a formation energy of −0.283 eV per atom and 31.8 Å³ per atom, and is listed with 2 atoms in its primitive cell. On its own mesh of k-points, that structure's gap is 0.5 eV in r²SCAN+rVV10 (a full calculation, which looks between those k-points, may find it up to 1 eV narrower, or closed).", "The relaxed crystal is itself among the listed phases, one built by analogy with a form of SnSe.", "No moments survive from a start with parallel spins.", "Any gap is under 0.05 eV, as the valence and conduction bands touch or nearly do.", "With spin–orbit coupling it has no gap, as the valence and conduction bands overlap by at least 0.03 eV.", "Its bands, in r²SCAN+rVV10, touch or overlap only slightly, and that functional can close a real gap."]}, "run_times": {"relaxation_and_ground_state": ["The learned potential PET-MAD, first guess at the structure, which DFT may not use (4 atoms): 10 s on 4 vCPUs (AMD EPYC).", "Our DFT code, r²SCAN+rVV10 single point, 3 runs (4 atoms): from 6 s (120 k-points, light settings) to 7 s (120 k-points, spin-polarised, light settings) on 4 vCPUs (AMD EPYC), summing to 20 s.", "Our DFT code, r²SCAN+rVV10 relaxation, 3 runs (4 atoms): from 12 s (288 k-points, 2 steps) to 23 s (288 k-points, 7 steps) on 4 vCPUs (AMD EPYC), summing to 49 s.", "Our DFT code, r²SCAN+rVV10 single point with band energies, 2 runs (4 atoms, 200 k-points): 8 s (bands at 23 k-points) and 12 s (bands at 192 k-points) on 4 vCPUs (AMD EPYC).", "Our DFT code, r²SCAN+rVV10 single point with band energies (4 atoms, 200 k-points, bands at 933 k-points): 9 s on 16 vCPUs (AMD EPYC).", "Our DFT code, r²SCAN+rVV10 single point with density of states (4 atoms, 1,500 k-points): 12 s on 16 vCPUs (AMD EPYC).", "Our DFT code, r²SCAN+rVV10+SOC single point with density of states (4 atoms, 1,500 k-points): 25 s on 16 vCPUs (AMD EPYC).", "Our DFT code, r²SCAN+rVV10+SOC single point with band energies (4 atoms, 1,500 k-points, bands at 13 k-points): 21 s on 16 vCPUs (AMD EPYC).", "Together these used 24 vCPU-minutes."]}}